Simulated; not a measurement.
{"formula": "YPd5As", "space_group": "P4/mmm", "property": "electron–phonon coupling and superconductivity", "method": {"name": "Harmonic phonons and their coupling to the electrons by linear response in r²SCAN, without spin–orbit coupling, and then the isotropic Eliashberg equations, with an assumed μ* of 0.13, the conventional value (arXiv:cond-mat/9604124), which we take at the phonons' root mean square energy", "program": "dft", "known_error": "In our tests on 39 superconductors it gave 0.3 to 5.5 times the measured transition temperature, and typically 1.3 times, on 20 its λ was typically 1.5 times the value inferred from experiment, and a few metals that hardly superconduct, or don't, got transitions of up to 12 K."}, "notes": ["The mesh of phonons stands for a supercell 12 Å wide. The electrons' smearing of 0.4 eV, with which the phonons were calculated, can hide a weak charge-density wave. For the sums over the Fermi surface, the phonons and their coupling were interpolated onto a much denser mesh.", "A transition temperature of zero means that none was found down to 0.1 K."], "caution": "Some of these results are doubtful; see the notes after them.", "structure": {"cell": {"a": 4.08, "c": 7.109}, "sites": [["Y", "1a", 0, 0, 0], ["Pd", "1c", 0.5, 0.5, 0], ["Pd", "4i", 0, 0.5, 0.2924], ["As", "1d", 0.5, 0.5, 0.5]], "relaxed_in": "r²SCAN", "starting_structure": "a calculated one from the Alexandria database"}, "values": {"electron_phonon_coupling_lambda": 0.21, "lambda_by_the_element_that_moves": {"Y": 0.02, "Pd": 0.16, "As": 0.04}, "three_lowest_branches_share_of_lambda_percent": 35, "most_strongly_coupled_share_of_the_zone_that_gives_half_of_lambda_percent": 37, "superconducting_temperature_K": 0.0, "superconducting_temperature_at_other_mu_star_K": {"0.10": 0, "0.16": 0}, "superconducting_temperature_anisotropic_K": 0.0, "sommerfeld_coefficient_with_phonon_enhancement_mJ_per_K2_per_mol_of_formula_units": 5.8, "states_of_both_spins_at_fermi_level_per_eV_per_atom": 0.29, "plasma_energy_eV": 3.2, "root_mean_square_fermi_speed_1e6_m_per_s": 0.48, "coupling_weighted_logarithmic_mean_phonon_energy_meV": 13, "coupling_weighted_root_mean_square_phonon_energy_meV": 16, "lambda_times_mean_square_phonon_energy_meV2": 57, "phonon_energy_below_which_half_of_lambda_lies_meV": 14, "highest_phonon_energy_meV": 29}, "ground_state": {"method": "r²SCAN", "program": "dft", "energy_above_hull_meV_per_atom": 0, "magnetic_order": "none"}, "notes_on_the_results": {"notes": ["With an eighth of the points on the mesh for the Fermi surface, λ comes out 1% lower. The full mesh's density of states is within 3% of the converged one. The phonons' own mesh wasn't refined. At q = (0.5, 0, 0), q = (0.5, 0, 0.5), q = (0.5, 0.5, 0) and q = (0.5, 0.5, 0.5) in the reciprocal axes of the cell that is given, where a distortion would double the primitive cell, the phonons are merely interpolated, so an instability there could be missed."]}, "run_times": {"this_property": ["r²SCAN single point, 2 runs (7 atoms): 7 s (72 k-points) and 22 s (720 k-points) on 4 vCPUs (Intel Xeon).", "r²SCAN relaxation (7 atoms, 384 k-points, 4 steps): 21 s on 4 vCPUs (Intel Xeon).", "r²SCAN DFPT electron–phonon coupling with its ground state, Boltzmann resistivity and Eliashberg equations (7 atoms, 486 k-points, 18-point q-mesh, 9,216-point fine k- and q-mesh): 5.4 min on 60 vCPUs (Intel Xeon).", "Together these used 5.4 vCPU-hours."]}}